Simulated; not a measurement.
{"material": "amorphous Ba₀.₇Zr₀.₃O₁.₃ on GaN", "family": "amorphous insulators on GaN and silicon carbide", "design": {"channel": "GaN", "host": "Ba", "guest": "Zr", "share": 0.3, "nitrogen": 0}, "what": "one cell of amorphous Ba₀.₇Zr₀.₃O₁.₃", "formula": "Ba28Zr12O52", "method": "Quenched from the melt with the learned potential PET-MAD, which also gave the vibrations, and relaxed with its cell in r²SCAN (our DFT code). The gap with vibrations is from one snapshot, so its difference from the gap at rest is noisy. A gap is at Γ. It passes over one filled level for every 20 anions, and up to as many empty ones that are spread over fewer than ten atoms. The optical permittivity is from r²SCAN in VASP.", "check_against_measurements": {"summary": "Barriers for holes were compared with 18 photoemission values from three groups, mostly of simple oxides on GaN. A change of insulator within one group's values was 0.63 eV off, against 1.03 eV for predicting no change, but among the metal oxides alone it was hardly better than predicting no change. Barriers for electrons failed the same check (1.6 eV off, no better than no change), and oxynitrides, the interface's own dipole and the other properties are unchecked.", "properties": {"barrier for holes": {"bar": "missed, with an error in a change of 0.63 eV, where 0.5 was allowed and predicting no change gives 1.03", "least_change_taken_as_resolved": "0.65 eV"}}, "failed": {"barrier for electrons": "an error in a change of 1.63 eV, against a bar of 0.50 and 1.60 for predicting no change"}}, "known_limit": "Against 12 measured cases on GaN and SiC, ten of this method's conduction edges were within about 0.8 eV, as often high as low. MgO's was about 3 eV too low, and that of an oxide of Al and Ti 1.5 eV too high. So a change in the barrier for electrons between insulators was no better than predicting none.", "caveats": ["By our own rule, a cell is partly crystallised if its cations' strongest Bragg peak is over half a perfect crystal's. Glassy ones have 0.15 to 0.4 of it, and some lie between.", "The hybrid's gaps of these glasses can miss those of real films by about 2 eV either way. Silica's is 9.9 eV against a measured 8.9 (Afanas'ev and Stesmans, 2000), and MgO's barriers on GaN are 2.3 eV for holes and 0.1 for electrons, against a measured 1.2 and 2.8 (Supardan and colleagues, 2019)."], "quench_ps": 14.1, "partly_crystallised": false, "density_g_cm3": 4.856, "optical_permittivity_zz": 3.385, "gap_ev": {"r2scan": 2.887, "hse06": 3.73, "dielectric_dependent_pbe0": 4.819, "dielectric_dependent_pbe0_with_vibrations": 4.532}, "cations": {"Ba": {"anions_around": 5.393, "median_bond_angstrom": 2.703}, "Zr": {"anions_around": 4.75, "median_bond_angstrom": 2.017}}, "largest_force_left_ev_angstrom": 0.033, "structure_from_learned_potential": {"lattice_angstrom": [[12.528, 0.0, 0.0], [0.0, 12.528, 0.0], [0.0, 0.0, 12.528]], "sites_fractional": [["Ba", 0.0114, 0.3944, 0.5228], ["O", 0.5479, 0.3618, 0.5312], ["O", 0.5694, 0.0751, 0.3384], ["Ba", 0.1237, 0.735, 0.0451], ["Zr", 0.8016, 0.5524, 0.4999], ["O", 0.0725, 0.3614, 0.7436], ["Ba", 0.0522, 0.583, 0.7626], ["O", 0.2123, 0.9791, 0.6645], ["O", 0.3857, 0.2444, 0.067], ["O", 0.2261, 0.7366, 0.2104], ["Zr", 0.8517, 0.776, 0.9954], ["Ba", 0.626, 0.9895, 0.1517], ["Zr", 0.2316, 0.8261, 0.6399], ["O", 0.9869, 0.9026, 0.0001], ["Zr", 0.2242, 0.3514, 0.7037], ["Ba", 0.4756, 0.234, 0.8782], ["O", 0.1226, 0.7676, 0.7346], ["Ba", 0.4062, 0.0722, 0.6484], ["Ba", 0.5722, 0.5517, 0.9776], ["O", 0.1163, 0.307, 0.0434], ["O", 0.191, 0.794, 0.491], ["Ba", 0.6705, 0.2636, 0.3794], ["O", 0.4371, 0.4728, 0.1479], ["O", 0.3809, 0.6372, 0.9599], ["O", 0.8429, 0.6797, 0.3891], ["O", 0.6668, 0.2315, 0.7358], ["O", 0.3605, 0.5875, 0.3613], ["Ba", 0.5766, 0.7772, 0.618], ["Ba", 0.7637, 0.299, 0.0441], ["Ba", 0.6921, 0.0297, 0.7763], ["Ba", 0.4522, 0.8292, 0.8801], ["Zr", 0.8953, 0.0415, 0.0383], ["O", 0.7353, 0.8922, 0.2909], ["O", 0.8326, 0.4392, 0.4005], ["Ba", 0.3995, 0.572, 0.7498], ["O", 0.234, 0.487, 0.6286], ["O", 0.5893, 0.707, 0.809], ["Ba", 0.3131, 0.3645, 0.4238], ["Ba", 0.0386, 0.2779, 0.2403], ["Ba", 0.1687, 0.6189, 0.3684], ["O", 0.6509, 0.3675, 0.2076], ["O", 0.8819, 0.9991, 0.6693], ["O", 0.4635, 0.2698, 0.3008], ["Ba", 0.166, 0.0895, 0.4848], ["O", 0.5528, 0.8364, 0.4109], ["O", 0.5832, 0.991, 0.5938], ["O", 0.8871, 0.4093, 0.8913], ["O", 0.629, 0.6618, 0.2554], ["O", 0.0076, 0.0778, 0.1496], ["Ba", 0.766, 0.5938, 0.7977], ["Ba", 0.8958, 0.2581, 0.7545], ["Zr", 0.6936, 0.7553, 0.3666], ["O", 0.9042, 0.743, 0.847], ["O", 0.3621, 0.0321, 0.447], ["O", 0.9762, 0.1961, 0.5452], ["O", 0.9885, 0.9726, 0.4437], ["O", 0.7578, 0.0968, 0.4561], ["Ba", 0.2278, 0.1166, 0.105], ["Zr", 0.6309, 0.3693, 0.6642], ["Ba", 0.9377, 0.9005, 0.2576], ["Ba", 0.2822, 0.4358, 0.0113], ["Zr", 0.6425, 0.9775, 0.4489], ["O", 0.926, 0.5944, 0.5935], ["O", 0.7545, 0.6469, 0.0022], ["O", 0.7756, 0.1149, 0.1193], ["O", 0.7721, 0.9162, 0.0121], ["O", 0.7486, 0.8588, 0.5056], ["O", 0.4987, 0.0257, 0.8353], ["O", 0.3271, 0.3736, 0.8218], ["O", 0.9332, 0.7287, 0.1273], ["O", 0.5698, 0.4624, 0.7743], ["Ba", 0.3485, 0.8452, 0.362], ["Ba", 0.4093, 0.6677, 0.1724], ["Ba", 0.0202, 0.9356, 0.8042], ["Zr", 0.5008, 0.3315, 0.1485], ["O", 0.1271, 0.4098, 0.3686], ["O", 0.8993, 0.1194, 0.9034], ["O", 0.7675, 0.4418, 0.629], ["O", 0.248, 0.1733, 0.3017], ["O", 0.9298, 0.4112, 0.1275], ["O", 0.2653, 0.2423, 0.596], ["Ba", 0.5394, 0.5107, 0.3674], ["Ba", 0.9384, 0.7951, 0.5506], ["O", 0.3889, 0.0051, 0.2029], ["Ba", 0.819, 0.5667, 0.1994], ["Zr", 0.404, 0.1124, 0.3159], ["Zr", 0.8933, 0.0646, 0.5277], ["Zr", 0.0091, 0.4145, 0.9933], ["O", 0.378, 0.7846, 0.6875], ["O", 0.6585, 0.6289, 0.494], ["O", 0.0976, 0.5424, 0.9682], ["O", 0.5763, 0.3418, 0.0024]]}, "structure_after_r2scan": {"lattice_angstrom": [[12.681, -0.139, -0.305], [-0.139, 12.326, 0.226], [-0.305, 0.226, 12.64]], "sites_fractional": [["Ba", 0.0158, 0.3961, 0.5119], ["O", 0.5362, 0.3573, 0.5323], ["O", 0.5706, 0.0746, 0.335], ["Ba", 0.1263, 0.7382, 0.0466], ["Zr", 0.7997, 0.5478, 0.5093], ["O", 0.0683, 0.3421, 0.7207], ["Ba", 0.0618, 0.5714, 0.7607], ["O", 0.2338, 0.984, 0.662], ["O", 0.3921, 0.2386, 0.0769], ["O", 0.2319, 0.7426, 0.2095], ["Zr", 0.8592, 0.769, 0.0027], ["Ba", 0.6289, 0.9846, 0.1592], ["Zr", 0.2289, 0.8291, 0.6373], ["O", 0.9873, 0.9013, 0.0017], ["Zr", 0.2199, 0.3435, 0.6957], ["Ba", 0.4752, 0.2249, 0.8871], ["O", 0.1071, 0.7727, 0.7161], ["Ba", 0.4177, 0.0903, 0.6383], ["Ba", 0.5737, 0.5646, 0.9788], ["O", 0.1149, 0.3085, 0.0485], ["O", 0.1967, 0.8136, 0.4852], ["Ba", 0.6709, 0.2686, 0.3857], ["O", 0.4413, 0.4779, 0.1487], ["O", 0.3803, 0.6391, 0.9594], ["O", 0.8418, 0.6811, 0.3996], ["O", 0.6487, 0.2302, 0.7427], ["O", 0.365, 0.5928, 0.3609], ["Ba", 0.566, 0.7652, 0.6157], ["Ba", 0.7595, 0.307, 0.0404], ["Ba", 0.6918, 0.0273, 0.7642], ["Ba", 0.4487, 0.8327, 0.8701], ["Zr", 0.8902, 0.0358, 0.0418], ["O", 0.7394, 0.8986, 0.3098], ["O", 0.825, 0.4393, 0.4076], ["Ba", 0.3932, 0.5667, 0.7547], ["O", 0.2246, 0.4934, 0.6394], ["O", 0.5898, 0.7179, 0.8134], ["Ba", 0.3122, 0.3587, 0.4121], ["Ba", 0.034, 0.2668, 0.2536], ["Ba", 0.1766, 0.6258, 0.3685], ["O", 0.6583, 0.3682, 0.2062], ["O", 0.908, 0.0487, 0.6628], ["O", 0.4702, 0.2778, 0.3017], ["Ba", 0.172, 0.076, 0.4732], ["O", 0.5539, 0.8328, 0.4076], ["O", 0.5774, 0.9843, 0.5908], ["O", 0.8995, 0.4098, 0.8918], ["O", 0.6316, 0.6661, 0.2572], ["O", 0.0005, 0.0722, 0.1561], ["Ba", 0.7677, 0.5958, 0.7996], ["Ba", 0.8887, 0.258, 0.7575], ["Zr", 0.6933, 0.7536, 0.3751], ["O", 0.8932, 0.757, 0.8475], ["O", 0.37, 0.0422, 0.4423], ["O", 0.9887, 0.2016, 0.4645], ["O", 0.9818, 0.9602, 0.4461], ["O", 0.7543, 0.0997, 0.4682], ["Ba", 0.2174, 0.1197, 0.1058], ["Zr", 0.6208, 0.3702, 0.6656], ["Ba", 0.9366, 0.8825, 0.2622], ["Ba", 0.285, 0.4332, 0.0069], ["Zr", 0.6426, 0.975, 0.4525], ["O", 0.9219, 0.589, 0.6072], ["O", 0.7658, 0.6338, 0.0034], ["O", 0.7682, 0.1155, 0.1016], ["O", 0.7826, 0.8987, 0.0506], ["O", 0.7405, 0.8524, 0.5237], ["O", 0.5085, 0.0271, 0.832], ["O", 0.3199, 0.3563, 0.8207], ["O", 0.945, 0.7139, 0.1316], ["O", 0.5702, 0.4718, 0.7666], ["Ba", 0.3541, 0.8483, 0.3605], ["Ba", 0.4096, 0.6753, 0.1704], ["Ba", 0.0117, 0.938, 0.808], ["Zr", 0.506, 0.3365, 0.1484], ["O", 0.1289, 0.4205, 0.364], ["O", 0.8906, 0.1042, 0.8992], ["O", 0.7626, 0.4301, 0.6322], ["O", 0.2505, 0.1784, 0.2953], ["O", 0.9277, 0.408, 0.1352], ["O", 0.26, 0.2463, 0.5836], ["Ba", 0.5362, 0.509, 0.3669], ["Ba", 0.9312, 0.7951, 0.5661], ["O", 0.3816, 0.0039, 0.2046], ["Ba", 0.8158, 0.5569, 0.2129], ["Zr", 0.4074, 0.1176, 0.3082], ["Zr", 0.9033, 0.0754, 0.5093], ["Zr", 0.0098, 0.4201, 0.0079], ["O", 0.3687, 0.7701, 0.6868], ["O", 0.6586, 0.6228, 0.4982], ["O", 0.1042, 0.545, 0.9711], ["O", 0.5703, 0.3545, 0.0014]]}, "run_times": ["r²SCAN and HSE06 on the channel's crystal in our DFT code (4 atoms): 11 s on 16 vCPUs (Intel Xeon).", "melt, quench and vibrations of the glass with PET-MAD, 6 runs (92 atoms): 1,248 to 2,220 s each on 4 vCPUs (AMD EPYC, Intel Xeon).", "r²SCAN relaxation of the glass in our DFT code, 6 runs (92 atoms): 288 to 543 s each on 16 vCPUs (AMD EPYC, Intel Xeon).", "levels of the glass in our DFT code, once with HSE06 and twice with dielectric-dependent PBE0, 6 runs (92 atoms): 293 to 688 s each on 16 vCPUs (AMD EPYC, Intel Xeon).", "melt and quench of the insulator on the channel with PET-MAD, 10 runs (276 atoms): 887 to 1,829 s each on 16 vCPUs (AMD EPYC, Intel Xeon).", "r²SCAN relaxation of the stack in our DFT code, 10 runs (366 atoms): 358 to 1,946 s each on 16 vCPUs (AMD EPYC, Intel Xeon)."]}